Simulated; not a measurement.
{"formula": "Li2ScNpS4", "space_group": "P2/m", "property": "electric field gradients and quadrupole couplings", "method": {"name": "r²SCAN", "program": "dft", "known_error": "In our tests on 74 crystals, none a known magnet or with a U, 83 quadrupole couplings lay typically 10% from the measured ones, but small ones can be far off, and in four salts with nearly degenerate d orbitals Fe's Mössbauer splittings were mostly 1.6 to 3 times too large."}, "notes": ["The gradients are for atoms at rest. Vzz is the tensor's principal value of largest size. A coupling is the size of eQVzz/h, for the isotope's tabulated quadrupole moment Q (Stone, IAEA, INDC(NDS)-0833, 2021). A site's number counts its element's sites in the structure's order.", "Spin–orbit coupling is left out, which can move the gradients at and beside Np. In our tests it moved some heavy elements' by next to nothing, and Bi's in Bi₂Se₃ by over half.", "The gradients are those of the magnetic state, whose order, uneven filling of the orbitals or slight distortion can give a site a gradient or an asymmetry that the structure's symmetry forbids. Where it makes a site's atoms differ, the largest is given. An NQR line leaves out the hyperfine field of that order, which would split it.", "The remaining notes are on the crystal's structure and ground state.", "A partly filled 5f shell has several states in r²SCAN, and a calculation can end in one that is up to 0.1 eV per atom above the lowest, with another gap and another ranking of the magnetic orders.", "The ground state's moments on neptunium are the spins alone, without the orbital moments that spin–orbit coupling brings. The real moments on neptunium, and their order, may be quite different, or they may vanish.", "r²SCAN puts the filled 5f levels of neptunium too high and the empty ones too low, which can close a gap, and then makes its magnetic order unreliable.", "r²SCAN can give a metal moments that are too large, or that the real one lacks, and can choose the wrong order."], "caution": "Some of these results are doubtful; see the notes after them.", "structure": {"cell": {"a": 6.542, "b": 3.85, "c": 6.697, "beta": 110.02}, "sites": [["Li", "1a", 0, 0, 0], ["Li", "1f", 0, 0.5, 0.5], ["Sc", "1e", 0.5, 0.5, 0], ["Np", "1g", 0.5, 0, 0.5], ["S", "2m", 0.2569, 0, 0.7667], ["S", "2n", 0.2487, 0.5, 0.2305]], "relaxed_in": "r²SCAN", "starting_structure": "a calculated one from the Alexandria database"}, "values": {"sites": {"Li1": {"Vzz_1e21_V_per_m2": 0.01}, "Li2": {"Vzz_1e21_V_per_m2": 0.03}, "Sc": {"Vzz_1e21_V_per_m2": -0.81, "asymmetry": 0.8, "Vzz_axis": "towards a neighbouring S", "isotope": "45Sc", "quadrupole_coupling_size_MHz": 4.3, "highest_NQR_line_MHz": 0.858}, "Np": {"Vzz_1e21_V_per_m2": null}, "S1": {"Vzz_1e21_V_per_m2": -2.91, "asymmetry": 0.51, "isotope": "33S", "quadrupole_coupling_size_MHz": 4.89, "highest_NQR_line_MHz": 2.55}, "S2": {"Vzz_1e21_V_per_m2": 2.37, "asymmetry": 0.46, "isotope": "33S", "quadrupole_coupling_size_MHz": 3.97, "highest_NQR_line_MHz": 2.05}}}, "ground_state": {"method": "r²SCAN", "program": "dft", "energy_above_hull_meV_per_atom": 42, "magnetic_order": "ferromagnetic", "kind_of_order_is_decided_in_this_method": false}, "notes_on_the_results": {"notes": ["In 10²¹ V/m², Vzz comes out as +10.1 (asymmetry 0.47) at Np. That isn't given as a value, since the f shell may be partly filled, and this calculation can't be relied on for which of its orbitals are filled.", "At Li1, Li2, S1 and S2, a coarser mesh of k-points may change the gradient by up to a quarter, or by 0.04 × 10²¹ V/m² where it is small.", "At Li1 the asymmetry comes out as 0.59, and 7Li's coupling and highest NQR line as 0.012 and 0.007 MHz. Only Vzz is given as a value, and it shows only that the gradient is near zero, since in a metal so small a one may be mostly the k-mesh's noise.", "At Li2 the asymmetry comes out as 0.32, and 7Li's coupling and highest NQR line as 0.029 and 0.015 MHz. Only Vzz is given as a value, and it shows only that the gradient is near zero, since in a metal so small a one may be mostly the k-mesh's noise.", "Where the asymmetry is near 1, Vzz's sign and axis say little.", "The remaining notes are on the crystal's structure and ground state.", "The magnetic order is undecided, since the lowest states are too close to rank with confidence.", "The ground state's bands, in r²SCAN, touch or overlap only slightly, and that functional can close a real gap."]}, "run_times": {"this_property": ["r²SCAN single point with electric field gradients, 2 runs (8 atoms, spin-polarised): 2.2 min (1,170 k-points) and 4.4 min (2,376 k-points) on 16 vCPUs (Intel Xeon)."]}}